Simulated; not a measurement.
{"formula": "BaAgSeF", "space_group": "P4/nmm", "property": "point defect", "of": {"defect": "interstitial H"}, "method": {"name": "HSE06 supercell at one k-point, with the atoms held where r²SCAN left them after a search in PBEsol, and corrected for its size", "program": "VASP 6.6.1, with our DFT code for the band gap and the permittivities, and pydefect 0.10.1 for the correction", "known_error": "Hydrogen's levels were 0.09 eV from measured ones on average in eight semiconductors."}, "notes": ["Charges from +1 to −1 were calculated, in a supercell of 48 atoms whose images lie 9.7 Å apart. There, at one mean-value k-point, away from Γ, VASP relaxed twelve defect structures with PBEsol, and then, with r²SCAN, the best at each charge that the defect held. A relaxation stops, often at its first step in the second functional, once it is predicted to gain under 4 meV more in the first or 8 meV in the second, and that gain is counted. One that runs out of steps may have up to 50 meV left. The size correction (after Kumagai and Oba) uses a static permittivity of 12.7 to 14.8 by axis.", "Only its likeliest places were calculated, so a lower one may have been missed. Only the nearest neighbours are listed, so longer bonds may be left out.", "The remaining notes are on the crystal's structure and ground state.", "r²SCAN puts Cu's and Ag's filled d levels too high, so such a compound's gap is typically 0.6 to 1.1 eV too narrow, and can close."], "values": {"host_band_gap_eV": 2.27, "stable_charges": [1, -1], "transition_levels": [{"charges": "+1/-1", "above_valence_band_eV": 1.49, "below_conduction_band_eV": 0.78}]}, "structure": {"origin_choice": 2, "cell": {"a": 4.354, "c": 9.489}, "sites": [["Ag", "2a", 0.75, 0.25, 0], ["Ba", "2c", 0.25, 0.25, 0.3411], ["Se", "2c", 0.25, 0.25, 0.8185], ["F", "2b", 0.75, 0.25, 0.5]], "relaxed_in": "r²SCAN", "starting_structure": "a calculated one from the Materials Project"}, "ground_state": {"method": "r²SCAN", "program": "our DFT code", "energy_above_hull_meV_per_atom": 0, "magnetic_order": "none"}, "notes_on_the_results": {"notes": ["VASP then ran HSE06 on four of the defect's structures and on the perfect cell, with the atoms held. Those are the states that were stable in r²SCAN or might become so, and the hybrid hasn't tested any other charge. The valence-band top is the perfect cell's highest level, moved by r²SCAN's step from its k-point to the true top, and the gap of 2.3 eV is HSE06's by our DFT code.", "As the Fermi level rises through the gap, the defect's charge goes from +1 to −1. (+1/−1) lies 1.49 eV above the valence-band top and 0.78 eV below the conduction-band bottom. It takes more than one electron at once (negative U), and there the charge 0 lies 0.23 eV higher.", "Counting from the valence-band top, the study from r²SCAN's energies, in the same gap, has (+1/−1) at 1.42 eV.", "At a charge of +1, it has 1 Se at 1.51 Å. At a charge of −1, it has 4 Ag at 2.06 to 2.27 Å and 1 Ba at 2.46 Å."]}, "run_times": {"this_property": ["Our DFT code, r²SCAN single point (8 atoms, 64 k-points): 11 s on 4 vCPUs (AMD EPYC).", "Our DFT code, HSE06 single point (8 atoms, 64 k-points): 13 s on 16 vCPUs (AMD EPYC).", "Our DFT code, r²SCAN single point with band energies (8 atoms, 147 k-points, bands at 4 k-points): 11 s on 4 vCPUs (AMD EPYC).", "Our DFT code, r²SCAN DFPT Γ-point phonons, permittivity and Born charges with their ground state (8 atoms, 72 k-points, further k-points of its own for the field's response): 31 s on 16 vCPUs (AMD EPYC).", "pydefect, finite-size charge corrections, 20 runs: 2 to 4 s each on 4 vCPUs, summing to 58 s.", "Its runs, timed or not, include those on the perfect crystal, and the semilocal search for the defect's structures."]}}